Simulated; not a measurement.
{"formula": "Ba3Zn2As4", "space_group": "C2/m", "property": "Seebeck coefficient against doping and temperature", "of": {"carriers": "holes"}, "method": {"name": "Boltzmann equation at a constant relaxation time, on HSE06's bands with spin–orbit coupling, as our own script fitted them to its levels and r²SCAN's", "program": "The DFT code and BoltzTraP2 26.3.1", "known_error": "In our tests on five undoped semimetals at 300 K, it had the wrong sign in two, and missed the measured coefficients by 8 to 79 μV/K, while it gave another, Fe₂VAl, a false gap of about 1 eV. In later tests with the DFT code on ScAs and WSi₂, whose bands overlap by over 1 eV, it had the right signs, and missed their small coefficients by up to 7 μV/K. In our tests on 16 doped crystals with gaps under 1 eV in r²SCAN, it missed 66 measured coefficients by 20 μV/K in the median, and nine in ten by under 70."}, "notes": ["BoltzTraP2 interpolated the bands from 586 k-points that symmetry leaves distinct, and misses further points near the edges by about 2 meV.", "Each mass is that of one parabolic band with as many holes and the same conductivity or Seebeck coefficient. Those are of the holes alone, and count the undoped crystal's own among them.", "While one sign of carrier conducts, the coefficient depends on how the relaxation time changes with energy, and not on its length. The second set of values has scattering in proportion to the density of states, which in doped crystals missed measurements by more, nearly always falling short, and sometimes had the wrong sign. Among undoped semimetals it had the measured sign in CoSi, NbP, NbAs, TaAs and ScAs, but on r²SCAN's bands not in Fe₂VAl.", "Doping only moves the Fermi level in the static crystal's bands, which is crude at 10²¹ per cm³. Phonon drag and polarons are left out, and whether the crystal can be so doped or so heated isn't calculated."], "caution": "Some of these results are doubtful; see the notes after them.", "structure": {"cell": {"a": 16.849, "b": 4.467, "c": 7.201, "beta": 113.36}, "sites": [["Ba", "2a", 0, 0, 0], ["Ba", "4i", 0.1444, 0, 0.5835], ["Zn", "4i", 0.3297, 0, 0.0395], ["As", "4i", 0.2062, 0, 0.1625], ["As", "4i", 0.4887, 0, 0.3198]], "relaxed_in": "r²SCAN+rVV10", "starting_structure": "a measured one from the Crystallography Open Database"}, "values": {"net_doping_per_cm3": [1e+18, 1e+19, 1e+20, 1e+21], "seebeck_coefficient_microvolt_per_K": {"300 K": [-2, 11, 72, 6], "600 K": [-6, 1, 60, 17], "900 K": [-12, -7, 37, 32]}, "seebeck_coefficient_with_scattering_by_density_of_states_microvolt_per_K": {"300 K": [-8, 2, 63, -28], "600 K": [-15, -8, 45, -34], "900 K": [-25, -21, 15, -29]}, "seebeck_coefficient_by_axis_microvolt_per_K": {"best conducting": {"300 K": [-44, 52, 81, 10], "600 K": [-56, -49, 86, 24], "900 K": [-62, -58, 76, 40]}, "second": {"300 K": [40, -32, 60, -3], "600 K": [45, 51, 26, -2], "900 K": [42, 46, -11, 6]}, "third": {"300 K": [13, 11, 27, 45], "600 K": [43, 43, 47, 95], "900 K": [72, 73, 83, 140]}}, "conductivity_over_relaxation_time_1e18_per_ohm_m_s": {"300 K": [4.7, 4.8, 7.3, 33], "600 K": [8.1, 8.1, 9.4, 32], "900 K": [11, 11, 12, 31]}, "conductivity_over_relaxation_time_by_axis_1e18_per_ohm_m_s": {"best conducting": {"300 K": [7.0, 7.1, 13, 62], "600 K": [12, 12, 16, 61], "900 K": [18, 17, 19, 59]}, "second": {"300 K": [6.8, 6.7, 8.4, 34], "600 K": [11, 12, 12, 33], "900 K": [16, 16, 16, 31]}, "third": {"300 K": [0.45, 0.45, 0.49, 2.7], "600 K": [0.46, 0.47, 0.55, 2.9], "900 K": [0.51, 0.52, 0.61, 3.2]}}, "undoped_seebeck_coefficient_microvolt_per_K": {"300 K": -3, "600 K": -7, "900 K": -12}, "undoped_seebeck_coefficient_with_scattering_by_density_of_states_microvolt_per_K": {"300 K": -9, "600 K": -15, "900 K": -25}, "undoped_seebeck_coefficient_by_axis_microvolt_per_K": {"best conducting": {"300 K": -46, "600 K": -57, "900 K": -63}, "second": {"300 K": 39, "600 K": 44, "900 K": 41}, "third": {"300 K": 13, "600 K": 43, "900 K": 72}}, "undoped_conductivity_over_relaxation_time_1e18_per_ohm_m_s": {"300 K": 4.7, "600 K": 8.1, "900 K": 11}, "undoped_conductivity_over_relaxation_time_by_axis_1e18_per_ohm_m_s": {"best conducting": {"300 K": 7.0, "600 K": 12, "900 K": 18}, "second": {"300 K": 6.8, "600 K": 11, "900 K": 16}, "third": {"300 K": 0.45, "600 K": 0.46, "900 K": 0.51}}, "undoped_carriers_of_each_sign_per_cm3": {"300 K": 3.3e+19, "600 K": 6.1e+19, "900 K": 9.2e+19}, "fermi_level_below_the_valence_band_top_eV": {"300 K": [0.03, 0.04, 0.1, 0.49], "600 K": [0.03, 0.04, 0.09, 0.47], "900 K": [0.03, 0.04, 0.09, 0.45]}, "conductivity_mass_in_electron_masses": {"300 K": [0.42, 0.42, 0.44, 0.86], "600 K": [0.45, 0.45, 0.46, 0.88], "900 K": [0.49, 0.5, 0.51, 0.91]}, "seebeck_mass_in_electron_masses": {"300 K": [0.79, 0.79, 0.77, 0.2], "600 K": [0.69, 0.69, 0.66, 0.29], "900 K": [0.61, 0.61, 0.58, 0.36]}, "highest_power_factor_over_relaxation_time_1e10_W_per_m_K2_s": {"300 K": 4.3, "600 K": 6.9, "900 K": 7.6}, "doping_at_that_power_factor_per_cm3": {"300 K": 1e+20, "600 K": 2e+20, "900 K": 4e+20}, "seebeck_coefficient_at_that_power_factor_microvolt_per_K": {"300 K": 68, "600 K": 69, "900 K": 64}, "overlap_of_these_bands_eV": 0.08}, "ground_state": {"method": "r²SCAN+rVV10", "program": "dft", "energy_above_hull_meV_per_atom": 3, "magnetic_order": "none"}, "notes_on_the_results": {"notes": ["The bands are r²SCAN's, corrected by a fit to HSE06's own levels at 51 k-points. Near the edges the fit misses a point that is left out of it by about 17 meV, on average.", "The bands have an overlap of 0.08 eV, against an overlap of 0.06 eV in r²SCAN with spin–orbit coupling. A narrow gap or an overlap can change much with the method, and these results with it. HSE06 was made self-consistent on a thin k-mesh, which can widen a narrow gap by about 0.05 eV.", "Within 0.3 eV of their top, the valence bands have maxima at the zone-boundary point k = (1, 0, −0.5) (one valley). Here k is in the reciprocal axes of the conventional cell. Valleys with a barrier of under 15 meV between them count as one.", "If the real crystal has a gap, even HSE06 may leave it too narrow or closed, since the structure was relaxed without one, which can move the bonds that set it.", "The undoped crystal's own electrons and holes change the coefficient by 10 μV/K or more up to 10²⁰ per cm³ at 300 K, up to 10²⁰ at 600 K and up to 10²⁰ at 900 K, and the second set's often at heavier doping and lower temperature too. Those values, of which some even have their sign reversed, hang on the overlap, and on giving electrons and holes the same relaxation time.", "The undoped values hang on the overlap, and the coefficient above all on the assumption that electrons and holes have the same relaxation time.", "The values without an axis are for grains of all orientations side by side. In so low a symmetry the axes are the conductivity's principal ones, which are found anew at each doping and temperature. It can conduct under 5% as well along the third as it does at best, so the coefficient there is of little use, and a few carriers of the other sign can set it.", "The highest power factor is sought among the dopings of 10¹⁷ to 10²¹ per cm³ that give the coefficient the carriers' own sign, and leave the Fermi level within 0.5 eV of the overlap. At 300, 600 and 900 K its coefficient is under 100 μV/K in size, so the carriers' own conduction of heat would leave a poor thermoelectric.", "The remaining notes are on the crystal's structure and ground state.", "The ground state's bands, in r²SCAN+rVV10, touch or overlap only slightly, and that functional can close a real gap."]}, "run_times": {"this_property": ["r²SCAN single point (9 atoms, 50 k-points): 8 s on 4 vCPUs (AMD EPYC).", "r²SCAN single point (9 atoms, 384 k-points): 11 s on 16 vCPUs (AMD EPYC).", "r²SCAN single point with band energies, 3 runs (9 atoms, 200 k-points): from 10 s (bands at 52 k-points) to 20 s (bands at 282 k-points) on 16 vCPUs (AMD EPYC), summing to 41 s.", "r²SCAN+SOC single point with band energies, 10 runs (9 atoms, 243 k-points): from 23 s (bands at 7 k-points) to 2.1 min (bands at 96 k-points) on 16 vCPUs, summing to 8.8 min.", "Gaussian-process model of a hybrid's correction to the bands, 4 runs: 1 to 2 s each on 4 vCPUs (AMD EPYC), summing to 7 s.", "HSE06+SOC single point with band energies, 3 runs (9 atoms, 16 k-points, light settings): from 8.5 min to 24 min (both of those: bands at 13 k-points) on 16 vCPUs, summing to 45 min.", "BoltzTraP2, band interpolation and Boltzmann transport (9 atoms, 5 bands, 586 irreducible k-points): 18 s on 4 vCPUs (AMD EPYC).", "BoltzTraP2, band interpolation and search for valleys (9 atoms, 5 bands, 586 irreducible k-points): 16 s on 4 vCPUs (AMD EPYC).", "Together these used 15 vCPU-hours."]}}